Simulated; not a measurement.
{"formula": "Rb2Pu2Br7", "space_group": "Cmmm", "property": "magnetic ground state among collinear orders", "method": {"name": "r²SCAN+U (U = 1 eV on Pu)", "program": "dft", "known_error": "Our tests don't give its error for the magnetic order of a compound of Np or Pu, and it can choose the wrong order, or give one to a crystal that really has none."}, "notes": ["The moments are spins alone, and a site's is that within a sphere whose radius is about 0.4 of its atom's shortest bond.", "The values with spin–orbit coupling rest on a further run, with no atom moved and the spins started along c. All the others leave it out. A small change in an actinide's spin doesn't show that the coupling matters little.", "The polarisation is averaged over about 0.1 eV.", "In our tests, r²SCAN+U put plutonium's dihalides, Pu₂Cl₅ and Pu₂Br₅ 40 to 110 meV per atom below mixtures of the metal and the trihalide. That is doubtful, since a study of the phase diagram of Pu and PuCl₃ found no lower chloride (Los Alamos report LADC-5728).", "The moments on plutonium are the spins alone, without the orbital moment, which opposes the spin and is usually as large or larger. The real moments on plutonium, and their order, may be quite different, and in many such metals they vanish. With five 5f electrons plutonium's real moment is about 1 μB at most, and with six it is zero, so a larger spin here doesn't mean a larger real moment."], "caution": "Some of these results are doubtful; see the notes after them.", "values": {"magnetic_order": "ferromagnetic", "kind_of_order_is_decided_in_this_method": false, "net_moment_μB_per_formula_unit": 11.0, "magnetisation_T": 0.31, "site_moments_μB": {"Pu": 5.26}, "spin_polarisation_at_fermi_level_percent": 100, "whole_band_gap_of_the_insulating_spin_eV": 4.42, "with_spin_orbit": {"sizes_of_spin_moments_μB": {"Pu": 5.11}, "net_spin_moment_μB_per_formula_unit": 10.73}, "without_it_on_the_same_k_points": {"sizes_of_spin_moments_μB": {"Pu": 5.26}, "net_spin_moment_μB_per_formula_unit": 11.0}, "list_of_orders": [{"order": "parallel spins", "energy_meV_per_magnetic_atom": 0}, {"order": "spins opposed in none of the Pu–Pu pairs at 4.81 Å, none at 4.91 Å, none at 6.25 Å and all at 7.84 Å", "energy_meV_per_magnetic_atom": 0.0}, {"order": "spins opposed in none of the Pu–Pu pairs at 4.81 Å, all at 4.91 Å, all at 6.25 Å and all at 7.84 Å", "energy_meV_per_magnetic_atom": 4.1}, {"order": "spins opposed in none of the Pu–Pu pairs at 4.81 Å, all at 4.91 Å, all at 6.25 Å and none at 7.84 Å", "energy_meV_per_magnetic_atom": 4.2}]}, "structure": {"cell": {"a": 9.524, "b": 11.162, "c": 7.837}, "sites": [["Rb", "4g", 0.2688, 0, 0], ["Pu", "4j", 0, 0.2201, 0.5], ["Br", "2c", 0.5, 0, 0.5], ["Br", "4k", 0, 0, 0.2744], ["Br", "8m", 0.25, 0.25, 0.2614]], "relaxed_in": "r²SCAN+U (U = 1 eV on Pu)", "starting_structure": "a calculated one from the Alexandria database"}, "ground_state": {"method": "r²SCAN+U", "program": "dft", "energy_above_hull_meV_per_atom": 20}, "notes_on_the_results": {"notes": ["By their coarse meshes of k-points, the list's energies can be several meV off.", "The lowest calculated mixture of competing phases rests on the fitted energy of Pu, with which that metal's compounds can be off by 1 eV for each of its atoms. Alloys and other metal-rich compounds of Pu are left out in r²SCAN+U, and one of them might lower the mixture.", "The magnetic order is undecided, since the lowest states are too close to rank with confidence. One of them has opposed spins and no net moment, and the values are for another. The pairs that Br bridges at over 140° are Pu–Br–Pu at 6.25 Å (180°).", "This is the lowest state found from 13 collinear starts. The list's distances and energies, per Pu, are from rougher runs with fewer k-points, on the structure relaxed from parallel spins. With the full k-points, and relaxed only where that promised a gain, the best other state lies within 0.1 meV per Pu of it. The list leaves out further states, from +6.6 up.", "The electrons with a U may settle in several states, and this is the lowest that a search found in this cell.", "It is a half-metal, with its gap in the minority spin.", "The crystal comes out as a metal with its U, which suits insulators: a U favours moments, and an order of charges or orbitals that would open a gap can be missed."]}}